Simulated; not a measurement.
{"formula": "KNa2BO3", "space_group": "Pmmn", "property": "point defect", "of": {"defect": "Pm on Na's site"}, "method": {"name": "r²SCAN supercell at one k-point, searched from several starting structures in PBEsol, corrected for its size, and set against HSE06's band edges, with the 4f electrons of Pm held in the core, as many as Pm³⁺ has", "program": "VASP 6.6.1, with our DFT code for the band edges and the permittivity, and pydefect 0.10.1 for the correction", "known_error": "This sort of defect wasn't checked systematically, but donors' levels deeper than 0.1 eV were 0.4 eV from measured ones on average, and anion vacancies' 0.6 eV; any level at which the 4f shell of Pm gains or loses an electron is missing, and so is any charge that needs one; formation energies were 0.5 eV off for Schottky and Frenkel pairs, nearly all in halides, and a like calculation of neutral oxygen vacancies was 0.8 eV off."}, "notes": ["Charges from +2 to 0 were calculated, in a supercell of 56 atoms whose images lie 9.9 Å apart. There, at one mean-value k-point, away from Γ, VASP relaxed eleven defect structures with PBEsol, and then, with r²SCAN, the best at each charge that the defect held. A relaxation stops, often at its first step in the second functional, once it is predicted to gain under 4 meV more in the first or 8 meV in the second, and that gain is counted. One that runs out of steps may have up to 50 meV left. The size correction (after Kumagai and Oba) uses a static permittivity of 6.1 to 6.6 by axis.", "The remaining notes are on the crystal's structure and ground state.", "The gap in r²SCAN is typically 20 to 30% too narrow, by our tests."], "caution": "Some of these results are doubtful; see the notes after them.", "values": {"host_band_gap_eV": 4.68, "stable_charges": [2, 1, 0], "further_charges_may_be_stable": true, "transition_levels": [{"charges": "+2/+1", "above_valence_band_eV": 3.48, "below_conduction_band_eV": 1.2}, {"charges": "+1/0", "above_valence_band_eV": 4.39, "below_conduction_band_eV": 0.29}], "formation_energy_with_fermi_level_at_valence_band_top_eV": {"+2": -3.88, "+1": -0.4, "0": 3.99}, "formation_energy_with_fermi_level_in_mid_gap_eV": 0.8, "growth_for_these_energies": {"favours_the_defect": "most", "chemical_potentials_from_elements_at_0_K_eV": {"Pm": -1.85, "Na": 0.0}, "in_equilibrium_with": ["solid PmB₄ (structure by analogy)", "solid KNa₂ from the Materials Project", "solid Pm₂O₃ from the Materials Project", "solid K₃Pm(BO₃)₂ (structure by analogy)"]}, "unpaired_electrons_outside_4f_shells": {"+2": 0, "+1": 1, "0": 0}, "capture_of_a_carrier": {"charge_before": 1, "captures": "hole", "zero_phonon_line_eV": 3.48, "relaxation_energy_eV": 1.0, "mean_phonon_energy_meV": 59, "huang_rhys_factor": 16.9, "classical_barrier_to_nonradiative_capture_eV": 1.52, "emission_peak_if_radiative_eV": 2.47, "emission_width_at_300_K_eV": 0.64}}, "structure": {"origin_choice": 2, "cell": {"a": 5.581, "b": 5.983, "c": 5.55}, "sites": [["K", "2a", 0.25, 0.25, 0.0779], ["Na", "4e", 0.25, 0.5208, 0.6255], ["B", "2b", 0.25, 0.75, 0.2041], ["O", "2b", 0.25, 0.75, 0.9558], ["O", "4f", 0.5371, 0.25, 0.6648]], "relaxed_in": "r²SCAN", "starting_structure": "a measured one from the Crystallography Open Database"}, "ground_state": {"method": "r²SCAN", "program": "our DFT code", "energy_above_hull_meV_per_atom": 0, "magnetic_order": "none"}, "notes_on_the_results": {"notes": ["Aligned by the mean electrostatic potential, HSE06's valence-band top lies 0.83 eV below r²SCAN's, and its conduction-band bottom 0.20 eV above r²SCAN's, whose gap is 3.65 eV with the supercell's settings. Unless it is said below, a deep level stays put while those edges move, so its depth changes by that edge's shift.", "At a charge of +2, it has 5 O at 2.21 to 2.37 Å and 1 B at 2.77 Å, where Na had 5 O at 2.29 to 2.43 Å, 1 B at 2.71 Å and 1 Na at 2.74 Å (of which 1 Na is now 2.96 Å away). At a charge of +1, with one unpaired electron and 68% of the atoms' spin on one Pm and one K, it has 5 O at 2.24 to 2.51 Å and 1 B at 2.83 Å, where Na had 5 O at 2.29 to 2.43 Å, 1 B at 2.71 Å and 1 Na at 2.74 Å (of which 1 Na is now 2.95 Å away). At a charge of 0, it has 5 O at 2.25 to 2.67 Å and 1 B at 2.84 Å, where Na had 5 O at 2.29 to 2.43 Å, 1 B at 2.71 Å and 1 Na at 2.74 Å (of which 1 Na is now 3.03 Å away), and lies 0.3 Å off the site.", "At a charge of +1 the defect can capture a hole from the valence-band top, which frees 3.48 eV. The atoms then move, by 4.1 amu^½ Å in mass-weighted distance, and give 1.00 eV to phonons, so the emission peaks at 2.47 eV. Of that relaxation, 0.44 eV is the correction for the cell's size, mostly for the ions' polarisation beyond it. The motion and its forces are only those within the cell. By the forces that set off that motion, the phonons' mean energy is 59 meV, and so the Huang–Rhys factor is 17. That makes the band 0.57 eV wide at half its height in the cold, and 0.64 eV at 300 K. The two states' parabolas cross 1.5 eV up, which is the classical barrier to capture without light. Any error in HSE06's gap passes into these energies. Stiff modes rule the phonons' mean energy, so the Huang–Rhys factor is a lower bound. This isn't the light of a transition within Pm's own d or f shells, which wasn't calculated. The hole is taken from its band's edge, though by this method it first traps itself in this crystal, by 0.76 eV, which would lower the zero-phonon line by as much. In our tests in GaN, this method's emission peaks were 0.15 to 0.9 eV too low.", "The 4f electrons of Pm are held in the core, so any band edge, level or trapping that they would bring is left out. No run was made at a negative charge, since the search stops where PBEsol shows no level of the defect's own for more electrons, so such a state isn't ruled out.", "O₂ is taken as no richer than at 1000 K and 1 bar, and all else is at 0 K. With the Fermi level less than 1.94 eV above the valence-band top its energy is below zero, so it would form until it had pushed the Fermi level back.", "The size correction reaches 1.7 eV, so the energy at a charge of +2 is less sure. Only the nearest neighbours are listed, so longer bonds may be left out. HSE06 often makes so wide a gap too narrow, by a few tenths of an eV or, in the widest, by over 2 eV, so levels may lie further from one edge or both than is given, and one just inside the true gap may be missed. The edges' error also passes into the formation energies of charged states, and of those with a shallow or localised carrier."]}, "run_times": {"this_property": ["Our DFT code, r²SCAN single point (14 atoms, 54 k-points): 7 s on 4 vCPUs (AMD EPYC).", "Our DFT code, HSE06 single point (14 atoms, 36 k-points): 19 s on 16 vCPUs (AMD EPYC).", "Our DFT code, r²SCAN single point with band energies (14 atoms, 108 k-points, bands at 4 k-points): 9 s on 4 vCPUs (AMD EPYC).", "Our DFT code, r²SCAN DFPT Γ-point phonons, permittivity and Born charges with their ground state (14 atoms, 54 k-points, further k-points of its own for the field's response): 24 s on 16 vCPUs (AMD EPYC).", "pydefect, finite-size charge corrections, 10 runs: 2 to 3 s each on 4 vCPUs (AMD EPYC), summing to 22 s.", "Its runs, timed or not, include those on the perfect crystal, and any on an element, but not those behind its hull of competing phases."]}}